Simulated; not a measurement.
{"material": "amorphous Si₆₄H₂₇N₉ at 2.388 g/cm³", "nominal_atomic_percent": {"H": 27.0, "N": 9.0, "Si": 64.0}, "how_its_cells_were_made": "Learned potentials (NEPs) cooled 6 melts of about 122 atoms (starting temperature 2600 to 2900 K) at 5.7 to 26 K/ps, at the stated density. Of several coolings of each, the amorphous one of lowest energy was annealed by the learned potential PET-MAD. The amorphous ones were 6 from NEP89. VASP, in r²SCAN+rVV10 without spin, then relaxed each glass's atoms at 0 K. Springs hindered gas molecules from forming while it was hot. The density is an input. So fast a quench leaves far more dangling bonds than a real film has, and the composition may really crystallise or unmix.", "cell": "Number 1 of 6. One cell's values scatter about the glass's.", "atoms_in_the_cell": {"H": 33, "N": 11, "Si": 78}, "structure": {"method": "A learned potential's quench, last relaxed in r²SCAN+rVV10 by our DFT code.", "cubic_cell_side_angstrom": 11.825, "positions_angstrom": {"H": [[2.45, 11.18, 9.22], [7.38, 10.17, 6.99], [0.25, 5.43, 7.76], [5.97, 1.83, 9.09], [10.98, 4.28, 11.77], [8.29, 1.72, 8.16], [0.22, 3.75, 6.07], [6.3, 3.46, 10.93], [9.1, 4.58, 5.08], [9.99, 2.73, 9.81], [9.18, 7.46, 0.01], [11.65, 3.61, 8.76], [6.88, 0.86, 1.34], [4.51, 11.11, 5.19], [4.23, 3.83, 11.48], [7.34, 3.73, 6.65], [7.51, 4.17, 4.33], [7.86, 3.39, 9.0], [8.9, 11.48, 7.49], [11.08, 6.92, 8.58], [2.1, 2.49, 6.63], [8.18, 2.11, 10.61], [0.28, 1.8, 8.43], [10.66, 3.32, 1.77], [8.48, 2.84, 2.66], [8.97, 9.64, 8.57], [9.4, 7.89, 9.94], [6.94, 7.21, 4.77], [4.54, 11.44, 8.61], [1.22, 10.9, 5.92], [7.96, 5.84, 2.7], [6.55, 4.53, 9.4], [3.01, 1.35, 8.22]], "N": [[0.64, 0.17, 1.38], [9.82, 3.9, 7.4], [7.61, 1.43, 11.1], [8.67, 3.92, 0.32], [9.65, 1.12, 1.06], [7.61, 9.26, 10.83], [7.06, 11.39, 9.09], [4.8, 11.45, 6.1], [8.84, 6.58, 0.43], [9.43, 11.26, 10.58], [9.43, 5.31, 9.8]], "Si": [[6.04, 0.83, 6.03], [11.19, 8.76, 1.71], [1.45, 3.45, 1.64], [11.31, 1.72, 4.02], [0.1, 3.93, 3.44], [11.8, 0.36, 8.24], [6.05, 4.39, 4.16], [9.28, 3.79, 9.03], [8.58, 0.23, 0.04], [6.34, 0.79, 10.12], [5.08, 9.29, 0.87], [7.56, 0.5, 7.75], [10.8, 0.43, 2.17], [0.7, 0.57, 11.43], [1.76, 5.98, 9.91], [2.78, 2.38, 5.3], [6.36, 7.3, 8.04], [10.13, 10.24, 3.1], [4.35, 8.38, 7.5], [3.97, 6.19, 10.6], [1.6, 0.62, 4.38], [4.01, 10.71, 7.44], [3.09, 2.75, 8.71], [10.84, 6.0, 3.34], [4.27, 4.21, 7.4], [7.35, 0.37, 4.19], [9.21, 1.54, 5.07], [4.29, 8.57, 10.45], [11.09, 11.12, 10.22], [10.3, 6.49, 5.56], [6.72, 9.91, 4.01], [8.43, 7.2, 6.92], [10.18, 10.03, 5.39], [9.82, 5.2, 11.49], [11.62, 8.36, 6.06], [2.19, 9.27, 11.55], [4.49, 0.54, 11.45], [1.15, 3.83, 9.35], [3.92, 7.5, 5.36], [10.16, 0.14, 6.61], [9.66, 6.83, 8.94], [6.56, 7.99, 10.27], [2.19, 4.43, 4.37], [2.37, 7.14, 7.98], [1.87, 7.23, 0.96], [1.23, 2.78, 11.34], [5.77, 7.31, 1.82], [8.0, 9.31, 5.94], [2.86, 5.65, 6.24], [5.71, 6.72, 4.07], [2.62, 11.31, 10.7], [3.55, 2.61, 10.98], [1.15, 10.21, 1.6], [4.14, 0.36, 1.91], [6.93, 4.14, 0.24], [5.63, 3.54, 2.09], [8.29, 10.32, 9.69], [8.97, 6.83, 2.23], [3.9, 6.17, 1.07], [0.81, 7.39, 2.96], [5.05, 2.9, 5.69], [9.32, 2.81, 1.44], [7.31, 10.07, 0.55], [2.26, 10.28, 3.64], [3.45, 4.32, 2.34], [8.71, 3.57, 6.1], [0.04, 6.86, 11.33], [1.95, 1.26, 2.2], [7.02, 6.41, 0.09], [0.81, 8.81, 8.07], [6.12, 1.37, 2.51], [5.46, 5.4, 8.94], [0.22, 8.98, 10.3], [11.21, 4.75, 6.78], [8.23, 9.11, 2.45], [1.65, 10.85, 7.35], [1.77, 8.36, 4.78], [4.48, 10.12, 2.94]]}}, "density": {"method": "It's an input.", "g_per_cm3": 2.39}, "pressure": {"method": "The static pressure at that density, in r²SCAN+rVV10 by our DFT code.", "known_error": "It was within 1.5 GPa of VASP's in 19 films. It depends on the quench, and isn't a prediction of a deposited film's stress.", "gpa": 6.3}, "thermal_conductivity": {"method": "Calculated by the harmonic theory of Allen and Feldman, in r²SCAN+rVV10 without spin, by our plane-wave PAW DFT code. That relaxed the cell's atoms again at its volume, to 0.003 eV/Å, and found its force constants by perturbation theory, at 500 eV and the k-point (¼, ¼, ¼). They were interpolated to 4×4×4 wavevectors, with the long-ranged forces of the Born charges. A mode's diffusivity sums its couplings to the others by the heat flux, and we gave that sum's delta function a Gaussian's standard deviation of 1.2 meV, which is four spacings of the lower half of the modes. The modes have Bose–Einstein statistics, and the structure is frozen at every temperature. Anharmonicity, the long free paths of sound waves, any electrons' heat and a film's interfaces are left out.", "known_error": "It failed its check, and can read far too low. For 17 films of silicon nitride, silicon and carbon at room temperature, it gave a median 0.7 of the measured value, and 0.4 to 1.0 for eight in ten. It told them apart no better than one constant does. Hydrogenated silicon came out at a third of the measured value, and a bulk diamond-like carbon at under a tenth. Three carbon films read 0.8 to 1.5 at room temperature, and 0.4 to 0.9 at 100 K.", "cautions": ["Some of these results are doubtful; see the notes after them."], "at_300_k_w_per_m_k": 0.644, "along_x_y_and_z_at_300_k_w_per_m_k": [0.653, 0.625, 0.654], "by_temperature_w_per_m_k": {"100 K": 0.38, "150 K": 0.497, "200 K": 0.569, "250 K": 0.614, "300 K": 0.644, "400 K": 0.68, "500 K": 0.698, "600 K": 0.709}, "notes_on_the_results": {"cautions": ["In this cell, halving or doubling the Gaussian changes the value at 100 K by 11%."]}}, "dielectric_response": {"method": "Perturbation theory in r²SCAN+rVV10 by our DFT code, on a shifted 2×2×2 mesh, with the ions' part from the harmonic modes at Γ. One soft mode can dominate that part in a cell.", "known_error": "These weren't checked against measurements, and defect levels in a quenched cell's gap can inflate them. In 16 cells the electronic constant was a median 7% above that of a method in VASP, and the static one 11%.", "electronic_dielectric_constant": 15.6, "static_dielectric_constant": 18.8, "mean_born_charges_e": {"H": -0.6, "N": -3.31, "Si": 0.72}}, "run_times": ["r²SCAN+rVV10 relaxation, perturbation theory with a field and Allen–Feldman sums in our DFT code (122 atoms): 1,733 s on 16 vCPUs (AMD EPYC)."]}